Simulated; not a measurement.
{"formula": "LaY2Ga", "space_group": "P4/mmm", "property": "Bader charges", "method": {"name": "r²SCAN, with Bader's analysis of the density", "program": "our DFT code", "known_error": "In our tests on over 100 crystals, our DFT code's and VASP's mean charges of an element differed by 0.01 e in the median, and by about 0.3 e at most, in perchlorates, where our DFT code's match a calculation with all the electrons."}, "notes": ["A Bader charge is not an oxidation state: in a salt it's usually smaller, and in an alloy it also counts how the atoms share the space.", "Our own script averages the atoms' charges, and gives any maximum of the density on a bond between two like atoms of a non-metal or metalloid to those atoms.", "Electrons between the atoms, as in an electride, count as an atom's unless the density has a maximum there.", "The remaining notes are on the crystal's structure and ground state.", "r²SCAN can give a metal moments that are too large, or that the real one lacks, and can choose the wrong order."], "values": {"mean_charges_e": {"La": -0.18, "Y": 0.99, "Ga": -1.8}, "mean_basin_volumes_Å3": {"La": 37.7, "Y": 22.7, "Ga": 32.7}}, "structure": {"cell": {"a": 3.682, "c": 8.541}, "sites": [["La", "1a", 0, 0, 0], ["Y", "2h", 0.5, 0.5, 0.2999], ["Ga", "1b", 0, 0, 0.5]], "relaxed_in": "r²SCAN", "starting_structure": "a calculated one from the Alexandria database"}, "ground_state": {"method": "r²SCAN", "program": "our DFT code", "energy_above_hull_meV_per_atom": 73, "magnetic_order": "antiferromagnetic"}, "run_times": {"this_property": ["Our DFT code, r²SCAN single point with Bader charges (8 atoms, 900 k-points, spin-polarised): 68 s on 16 vCPUs (AMD EPYC)."]}}